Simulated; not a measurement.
{"formula": "Ca3Mg2Fe(CO3)6", "space_group": "P-1", "property": "relaxed structure and formation energy", "method": {"name": "r²SCAN+U (U = 2.5 eV on Fe)", "program": "dft", "known_error": "On oxides and halides with a U in our tests, it missed measured formation enthalpies by 0.03 eV per atom and volumes by 1% on average. Its competing phases and elements may have used any of our builds. Put on one zero, their energies agreed within 0.13 meV per atom in nine of ten, but about one magnetic run in fifty ended in another state."}, "notes": ["A learned potential took the relaxation's first steps, and DFT finished it. No distortion of lower symmetry was looked for, except any that an order of spins or orbitals brings, so the crystal may be unstable against one.", "The hull is built from a list of measured and predicted phases of these elements, in the same method. Most of those were relaxed by a learned potential and then loosely by DFT, which in a few left the potential's cell as it was.", "The energies of the metals with a U, and of O₂, F₂ and Cl₂, each have a shift that is fitted to measured formation enthalpies.", "A label such as Ca1 counts that element's sites, in the structure's order.", "Our list of phases has no other structure of this formula, so none was compared.", "The relaxed crystal is itself among the listed phases, one from the Materials Project.", "In our tests on oxides, the gap in r²SCAN with a U missed measured ones by 0.5 eV on average, and was about as often too wide as too narrow.", "r²SCAN+U can choose the wrong magnetic order, or give one to a crystal that really has none."], "caution": "Some of these results are doubtful; see the notes after them.", "values": {"formation_energy_eV_per_atom": -2.3, "energy_above_hull_meV_per_atom": 0, "band_gap_eV": 3.44, "density_g_per_cm3": 3.01, "volume_Å3_per_atom": 10.75, "magnetic_order": "antiferromagnetic", "kind_of_order_is_decided_in_this_method": true, "net_moment_μB_per_formula_unit": 0.0, "dimensions_of_bonding": 3, "is_polar": false, "nearest_neighbours_Å": {"C–O": 1.28, "Mg–O": 2.08, "Fe–O": 2.09, "Ca–O": 2.36}, "neighbours": {"Ca1 and Ca2": "6 O at 2.36 to 2.39 Å [CaO₆ octahedron, angles 86 to 95°; more O from 3.21 Å]", "Mg": "6 O (5 at 2.08 and 1 at 2.09 Å) [MgO₆ octahedron]", "Fe": "6 O (2 at 2.09, 2 at 2.16 and 2 at 2.18 Å) [FeO₆ octahedron]", "C1, C2 and C3": "3 O at 1.28 to 1.29 Å", "O1, O2 and O9": "1 C at 1.28 to 1.29 Å, 1 Fe at 2.09 to 2.18 Å and 1 Ca at 2.36 to 2.37 Å", "O3, O4, O5, O6, O7 and O8": "1 C at 1.28 to 1.29 Å, 1 Mg at 2.08 to 2.09 Å and 1 Ca at 2.37 to 2.39 Å"}, "shortest_distances_of_other_pairs_Å": {"Ca–Mg": 3.83, "Ca–Fe": 3.84}, "lowest_mixture_of_other_formulas": [{"formula": "CaMg(CO3)2", "space_group": "R-3", "share_of_atoms": 0.667, "formation_energy_eV_per_atom": -2.417, "structure_is_from": "the Materials Project"}, {"formula": "CaCO3", "space_group": "R-3c", "share_of_atoms": 0.167, "formation_energy_eV_per_atom": -2.522, "structure_is_from": "the Materials Project"}, {"formula": "FeCO3", "space_group": "C2/c", "share_of_atoms": 0.167, "formation_energy_eV_per_atom": -1.61, "structure_is_from": "the Materials Project"}], "energy_above_that_mixture_meV_per_atom": 0}, "structure": {"cell": {"a": 4.819, "b": 6.019, "c": 12.374, "alpha": 100.4, "beta": 89.61, "gamma": 113.69}, "sites": [["Ca", "1a", 0, 0, 0], ["Ca", "2i", 0.345, 0.6661, 0.6697], ["Mg", "2i", 0.3316, 0.6682, 0.166], ["Fe", "1b", 0, 0, 0.5], ["C", "2i", 0.0127, 0.0151, 0.7496], ["C", "2i", 0.3234, 0.6466, 0.9192], ["C", "2i", 0.3368, 0.6867, 0.4134], ["O", "2i", 0.0678, 0.9089, 0.6574], ["O", "2i", 0.0721, 0.691, 0.4225], ["O", "2i", 0.1254, 0.5664, 0.8367], ["O", "2i", 0.2113, 0.0989, 0.8322], ["O", "2i", 0.2457, 0.9711, 0.2393], ["O", "2i", 0.2648, 0.7439, 0.0129], ["O", "2i", 0.4063, 0.5995, 0.3198], ["O", "2i", 0.4155, 0.3617, 0.0932], ["O", "2i", 0.4756, 0.2383, 0.5014]], "relaxed_in": "r²SCAN+U (U = 2.5 eV on Fe)", "before_relaxation": {"source": "a calculated one from the Materials Project", "space_group": "P-1", "cell": {"a": 4.891, "b": 6.092, "c": 12.49, "alpha": 99.97, "beta": 90.16, "gamma": 113.55}, "sites": [["Ca", "1a", 0, 0, 0], ["Ca", "2i", 0.3333, 0.666, 0.6669], ["Mg", "2i", 0.3333, 0.6664, 0.1667], ["Fe", "1b", 0, 0, 0.5], ["C", "2i", 0.0091, 0.0187, 0.7482], ["C", "2i", 0.3239, 0.648, 0.919], ["C", "2i", 0.3409, 0.6825, 0.414], ["O", "2i", 0.0688, 0.9198, 0.6556], ["O", "2i", 0.0794, 0.6867, 0.4234], ["O", "2i", 0.1266, 0.5679, 0.8359], ["O", "2i", 0.2063, 0.0993, 0.8313], ["O", "2i", 0.2502, 0.9726, 0.2412], ["O", "2i", 0.265, 0.7446, 0.0125], ["O", "2i", 0.4053, 0.5904, 0.3211], ["O", "2i", 0.4156, 0.36, 0.0923], ["O", "2i", 0.4678, 0.2382, 0.5015]]}}, "notes_on_the_results": {"notes": ["Through its 6 O, Ca1 shares corners with 6 Mg and 6 C. Through its 6 O, Ca2 shares corners with 3 Mg, 3 Fe and 6 C. Through its 6 O, Mg shares corners with 6 Ca and 6 C. Through its 6 O, Fe shares corners with 6 Ca and 6 C. Through its 3 O, C1 shares corners with 3 Ca, 2 Mg and 1 Fe. Through its 3 O, C2 shares corners with 3 Ca and 3 Mg. Through its 3 O, C3 shares corners with 3 Ca, 1 Mg and 2 Fe.", "The formation energy is relative to fcc Ca, hcp Mg, Fe's fitted energy, graphite and O₂'s fitted energy.", "Occupations of the d shells' natural orbitals, out of 1 for each spin, with U = 2.5 eV on Fe: Fe, majority 1.00 × 3, 0.99 × 2 and minority 0.99, 0.11, 0.08, 0.03, 0.02.", "The electrons with a U may settle in several states, and this is the lowest that a search found in this cell.", "Whether the band gap is direct is left open, since the calculated cell, of 60 atoms, is nearly 6 copies of a smaller one, whose bands it folds together."]}, "run_times": {"relaxation_and_ground_state": ["The learned potential PET-OMat, first guess at the structure, which DFT may not use (30 atoms): 12 s on 4 vCPUs (AMD EPYC).", "r²SCAN+U single point, 22 runs (spin-polarised): from 11 s (30 atoms, 32 k-points, light settings) to 98 s (60 atoms, 72 k-points) on 16 vCPUs (AMD EPYC), summing to 11 min.", "r²SCAN+U single point (30 atoms, 30 k-points, light settings): 16 s on 4 vCPUs (AMD EPYC).", "r²SCAN+U search for the lowest filling of the orbitals (30 atoms, 12 k-points, spin-polarised, light settings): 6.4 min on 4 vCPUs (AMD EPYC).", "r²SCAN+U search for the lowest filling of the orbitals (60 atoms, 6 k-points, spin-polarised, light settings): 3.3 min on 16 vCPUs (AMD EPYC).", "r²SCAN+U relaxation (30 atoms, 30 k-points, spin-polarised, 7 steps): 44 s on 16 vCPUs (AMD EPYC).", "r²SCAN+U single point with band energies, 2 runs (60 atoms, 72 k-points, spin-polarised): 91 s (bands at 30 k-points) and 1.9 min (bands at 53 k-points) on 16 vCPUs (AMD EPYC).", "Together these used 5.5 vCPU-hours."]}}